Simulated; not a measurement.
{"formula": "NiPt2F8", "space_group": "C2/m", "property": "band gap and magnetic moments under pressure", "method": {"name": "r²SCAN+U (U = 2.4 eV on Ni), from cells of slightly less and more volume with the shape and atoms relaxed, at 0 K", "program": "dft", "known_error": "In our tests of r²SCAN on nine mostly stiff crystals without moments, the gap's dE/d ln V was on average 1.0 eV from the measured one and its dE/dP 7 meV per GPa, though a soft crystal's error per GPa can be many times that, and those tests say nothing of a magnet's slopes."}, "notes": ["The slopes leave out spin–orbit coupling, which can change them.", "The remaining notes are on the crystal's structure and ground state.", "The magnetic orders were compared without spin–orbit coupling, which is strong on Pt, and can change which is lowest.", "r²SCAN+U can choose the wrong magnetic order, or give one to a crystal that really has none."], "caution": "Some of these results are doubtful; see the notes after them.", "structure": {"cell": {"a": 8.979, "b": 6.615, "c": 4.713, "beta": 95.99}, "sites": [["Ni", "2a", 0, 0, 0], ["Pt", "4i", 0.374, 0, 0.7487], ["F", "4i", 0.1567, 0, 0.7387], ["F", "4i", 0.4033, 0, 0.2537], ["F", "8j", 0.1234, 0.2036, 0.242]], "relaxed_in": "r²SCAN+U (U = 2.4 eV on Ni)", "starting_structure": "a calculated one from the Alexandria database"}, "values": {"gap_slope_with_pressure_meV_per_GPa": 2.0, "gap_slope_with_log_volume_eV": -0.11, "least_direct_gap_slope_with_log_volume_eV": -0.68, "log_moment_slope_with_log_volume": 0.19, "hydrostatic_bulk_modulus_GPa": 56.6}, "ground_state": {"method": "r²SCAN+U", "program": "dft", "energy_above_hull_meV_per_atom": 111, "band_gap_eV": 1.15, "band_gap_with_spin_orbit_eV": 1.06, "magnetic_order": "antiferromagnetic"}, "notes_on_the_results": {"notes": ["With 2% less and more volume (steps of 0.02 in ln V), and the shape and atoms relaxed, in the same magnetic order, the pressure changes by +1.20 and −1.06 GPa, which is a bulk modulus of 56.6 GPa. Each 1% of volume changes a by 0.47%, b by 0.14% and c by 0.29%, and the angles too.", "The r²SCAN+U gap changes by +2 meV when squeezed and by −2 meV when stretched, so dE/d ln V is −0.11 eV and dE/dP is 2.0 meV per GPa.", "The least direct gap changes by +14 meV when squeezed and by −14 meV when stretched, so its dE/d ln V is −0.68 eV and its dE/dP is 12.0 meV per GPa.", "The integral of the spin density's size, which is 0.32 μB per atom, changes by −0.36% when squeezed and by +0.39% when stretched, so d ln m/d ln V is 0.19.", "A slope of under 1 eV in the volume is within the method's error, so even its sign is unsure.", "The remaining notes are on the crystal's structure and ground state.", "Started from a learned potential's guess instead, DFT relaxes the crystal into another form, with space group C2/m and 13.61 Å³ per atom, which is 103 meV per atom lower, and which the energy above the hull doesn't count.", "In its magnetic order, a distortion strains the crystal by up to 0.3%, which is averaged out in the structure that is given.", "The crystal has moments on Pt, which has no U, and in our tests on such compounds the gap in r²SCAN+U was typically a third of HSE06's."]}, "run_times": {"this_property": ["r²SCAN+U relaxation in a fixed cell, 11 runs (22 atoms, 168 k-points, spin-polarised): from 30 s (1 step) to 85 s (6 steps) on 16 vCPUs (AMD EPYC), summing to 12 min.", "r²SCAN+U single point with band energies, 3 runs (22 atoms, 168 k-points, spin-polarised): from 30 s (bands at 65 k-points) to 36 s (bands at 70 k-points) on 16 vCPUs (AMD EPYC), summing to 1.7 min.", "Together these used 3.5 vCPU-hours."]}}